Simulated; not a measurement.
{"formula": "LiFeSe4O10", "space_group": "Pnc2", "property": "electric field gradients and quadrupole couplings", "method": {"name": "r²SCAN+U (U = 2.5 eV on Fe)", "program": "dft", "known_error": "In our tests on 74 crystals, none a known magnet or with a U, 83 quadrupole couplings lay typically 10% from the measured ones, but small ones can be far off, and in four salts with nearly degenerate d orbitals Fe's Mössbauer splittings were mostly 1.6 to 3 times too large."}, "notes": ["The gradients are for atoms at rest. Vzz is the tensor's principal value of largest size. A coupling is the size of eQVzz/h, for the isotope's tabulated quadrupole moment Q (Stone, IAEA, INDC(NDS)-0833, 2021). A site's number counts its element's sites in the structure's order.", "The gradients are those of the magnetic state, whose order, uneven filling of the orbitals or slight distortion can give a site a gradient or an asymmetry that the structure's symmetry forbids. Where it makes a site's atoms differ, the largest is given. An NQR line leaves out the hyperfine field of that order, which would split it.", "The remaining notes are on the crystal's structure and ground state.", "In our tests on oxides, the gap in r²SCAN with a U missed measured ones by 0.5 eV on average, and was about as often too wide as too narrow.", "r²SCAN+U can choose the wrong magnetic order, or give one to a crystal that really has none."], "caution": "Some of these results are doubtful; see the notes after them.", "values": {"sites": {"Li": {"Vzz_1e21_V_per_m2": -0.042, "asymmetry": 0.86, "Vzz_axis": "at 56° to its shortest bond (to O)", "isotope": "7Li", "quadrupole_coupling_size_MHz": 0.04, "highest_NQR_line_MHz": 0.023}, "Fe": {"Vzz_1e21_V_per_m2": -3.38, "asymmetry": 0.33}, "Se1": {"Vzz_1e21_V_per_m2": -37.7, "asymmetry": 0.48}, "Se2": {"Vzz_1e21_V_per_m2": -35.8, "asymmetry": 0.46}, "O1": {"Vzz_1e21_V_per_m2": 14.5, "asymmetry": 0.83, "isotope": "17O", "quadrupole_coupling_size_MHz": 8.96, "highest_NQR_line_MHz": 2.44}, "O2": {"Vzz_1e21_V_per_m2": 14.9, "asymmetry": 0.8, "isotope": "17O", "quadrupole_coupling_size_MHz": 9.21, "highest_NQR_line_MHz": 2.52}, "O3": {"Vzz_1e21_V_per_m2": 13.8, "asymmetry": 0.15, "isotope": "17O", "quadrupole_coupling_size_MHz": 8.55, "highest_NQR_line_MHz": 2.55}, "O4": {"Vzz_1e21_V_per_m2": 13.6, "asymmetry": 0.38, "isotope": "17O", "quadrupole_coupling_size_MHz": 8.41, "highest_NQR_line_MHz": 2.46}, "O5": {"Vzz_1e21_V_per_m2": 15.0, "asymmetry": 0.19, "isotope": "17O", "quadrupole_coupling_size_MHz": 9.29, "highest_NQR_line_MHz": 2.77}, "O6": {"Vzz_1e21_V_per_m2": 13.9, "asymmetry": 0.24, "isotope": "17O", "quadrupole_coupling_size_MHz": 8.6, "highest_NQR_line_MHz": 2.55}}}, "structure": {"cell": {"a": 5.992, "b": 6.807, "c": 10.336}, "sites": [["Li", "2a", 0, 0, 0], ["Fe", "2b", 0.5, 0, 0.1233], ["Se", "4c", 0.2213, 0.1305, 0.7233], ["Se", "4c", 0.2767, 0.6354, 0.913], ["O", "2a", 0, 0, 0.633], ["O", "2b", 0.5, 0, 0.4944], ["O", "4c", 0.0875, 0.2017, 0.8546], ["O", "4c", 0.2213, 0.1638, 0.1287], ["O", "4c", 0.3134, 0.6506, 0.4923], ["O", "4c", 0.398, 0.6844, 0.7691]], "relaxed_in": "r²SCAN+U (U = 2.5 eV on Fe)", "starting_structure": "a calculated one from the Materials Project"}, "ground_state": {"method": "r²SCAN+U", "program": "dft", "energy_above_hull_meV_per_atom": 3, "magnetic_order": "antiferromagnetic"}, "notes_on_the_results": {"notes": ["Where the asymmetry is near 1, Vzz's sign and axis say little."]}, "run_times": {"this_property": ["r²SCAN+U single point with electric field gradients (64 atoms, 48 k-points, spin-polarised): 1.8 min on 16 vCPUs (AMD EPYC)."]}}